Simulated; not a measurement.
{"formula": "Ga2O3", "crystal": "α-Ga2O3", "space_group": "R-3c", "property": "how much a point defect lowers the lattice thermal conductivity", "of": {"defect": "P on O's site", "site": "18e (0.3033, 0, 0.25)", "charge": -1, "unpaired_electrons": 0, "guest's_distance_from_that_site_in_r²SCAN_Å": 0.05, "masses_amu": {"P": 31.0, "O": 16.0}, "1e20_per_cm3_as_percent_of_the_atoms": 0.097}, "series": ["Defects on O's site in α-Ga2O3, at a charge of −1, as scatterers of heat", "P on O's site in α-Ga2O3, at each charge, as a scatterer of heat", "P on O's site in different crystals, at a charge of −1, as a scatterer of heat"], "method": {"programs": "VASP 6.6.1 for the forces, phono3py 4.13 for three-phonon scattering and the Boltzmann equation, FourPhonon 1.3 for four-phonon scattering, and our own scripts for the sum over the three lowest branches, isotope scattering (by Tamura's formula), relaxations, force constants and T-matrix", "steps": ["The defect's spin and starting structure were taken from a separate search of ours in VASP, among several structures. By that search's energies in r²SCAN, set against HSE06's band edges, this is its stable charge for Fermi levels from 3.31 to 4.64 eV above the valence-band top, in a gap of 4.64 eV.", "It was relaxed in r²SCAN in supercells of 80 and 160 sites, and from r²SCAN's structure in HSE06 and in PBEsol in 80, each at that method's own lattice constants, in a uniform background charge. Its distances and stretching constants are given for the large supercell in r²SCAN, and for the small one in the other two.", "In each of those, force constants were calculated for the guest and its first neighbours, and for any far-moved or spin-bearing atoms and their neighbours, by moves of ±0.02 Å, with symmetry used for equivalent atoms. In r²SCAN's small supercell that was done for the nearest 17 atoms, out to about the second neighbours, and every method takes the outer ones' part from there. HSE06 and PBEsol take the change from the small supercell to the large one from r²SCAN. Further out, to about 8 Å, the change in the force constants comes from the defect's strain and the pure crystal's third-order constants.", "Each phonon's rate of scattering is the T-matrix's, which holds to all orders for one defect in an endless crystal (after Mingo and others, 2010). It's averaged over the defect's orientations, multiplied by the concentration, and added to the phonon's other rates. A rate that is given for a frequency is a weighted mean over the phonons within about 12% of it, each scaled to it as the fourth power (or within about 20% and as the square, for the pure crystal's). So near a sharp resonance it can be far from the rate at that very frequency. Mass and bonds interfere, so their separate parts don't add up to the whole. A resonance here is a frequency at which one scattering channel's phase shift rises through an odd multiple of π/2, where that channel scatters as strongly as it can. It may be sharp or very broad, and is counted only if the shift goes on by at least 0.1π before it falls back. The shifts are found with the crystal's spectrum smoothed over about 0.2% of its highest frequency, so a resonance that needs a sharper feature of that spectrum, such as a flat band's edge, isn't counted. In 200 tests on coarser grids of frequencies and wavevectors, 96% gave the same result within 3%. In the others the lowest resonance moved by up to 60%, or was found on only one grid.", "The pure crystal was relaxed in each method, at 0 K and with no thermal expansion. HSE06's was relaxed in r²SCAN with the hybrid's change in the forces and stress added, as found in a supercell of 80 atoms.", "Its harmonic force constants come from moving each atom by ±0.02 Å, in r²SCAN in a supercell of 160 atoms. HSE06's and PBEsol's are those, plus the method's own difference from r²SCAN in 80 atoms. Each supercell has one k-point, away from Γ, and a cutoff of 420 eV. The dipoles' long-range part has VASP's Born charges in PBEsol, and the electronic permittivity in r²SCAN from our DFT code. It's multiplied by 1.05 in HSE06 and 0.90 in PBEsol, as fitted to their distant force constants.", "Its third- and fourth-order constants were fitted to the forces in small, randomly shaken supercells, in r²SCAN and in PBEsol. HSE06 has no fit of its own. It takes r²SCAN's, with the third order multiplied by 0.96, the ratio of the two methods' cubic forces in one shaken supercell.", "The conductivity is the lattice's alone, with three-phonon, four-phonon and natural isotope scattering, and is a mean over directions unless one is named. Relaxation times were summed over a mesh of 2,535 wavevectors, except in the three lowest branches, which our own script summed over 6,000 distinct ones that crowd towards Γ. There the three- and four-phonon rates are interpolated, with the three-phonon ones near Γ calculated on meshes two and four times as fine. For longer waves than were calculated, both are taken to fall as the square of the frequency. What the full solution of the Boltzmann equation adds to the relaxation times' result was taken from a mesh of 441 wavevectors, and the tunnelling between branches was added."], "known_error": "This method missed our pass mark against measurements at 300 K. For 11 impurities that give few free carriers, r²SCAN's added thermal resistivity is typically off by a factor of 1.6, either way, where the mark was 1.5. The worst three are off by 2.5 to 3, and the conductivity itself typically by 22%. Of 21 pairs of their samples that differ clearly, 15 are in the right order. A twelfth impurity gave no result. No oxide is in that check. It's much worse for dopants that give free carriers. For five in Si, 3C-SiC and GaN, the measured added resistivity is typically four times r²SCAN's, and can be far more, probably because the carriers' own scattering is left out. So these values aren't those of a crystal with that many free carriers. The change in the force constants is cut off beyond the nearest atoms, in every method alike. Against r²SCAN's own forces for a frozen sound wave, on ten dopants, that put the bonds' part of the scattering off by about 10% in the middle of the acoustic band, and by a typical factor of 1.5 (2.7 at worst) at the lowest frequencies tested, either way. Against published calculations of 12 defects, r²SCAN's added resistivity is within 40% for nine. For three shallow dopants it's about two to four times smaller than theirs, which we haven't explained."}, "results": {"r²SCAN": {"mean_conductivity_at_300_K_without_free_carriers_W_per_m_K": {"pure": 16.2, "1e17 per cm³": 16.2, "1e18 per cm³": 16.1, "1e19 per cm³": 15.6, "1e20 per cm³": 12.6, "1e21 per cm³": 6.88}, "defects_per_cm3_that_lower_it_by": {"a tenth": 3.4e+19, "half": 6e+20}, "with_1e20_defects_per_cm3": {"fall_at_300_K_percent": 22, "added_thermal_resistivity_at_300_K_m_K_per_kW": 17, "conductivity_at_300_K_with_part_of_the_scattering_W_per_m_K": {"the change of mass alone": 16.1, "the change of the bonds alone": 12.7}, "other_conductivities_W_per_m_K": {"across c, at 300 K": {"pure": 16.4, "with_defects": 12.9}, "along c, at 300 K": {"pure": 15.7, "with_defects": 12.1}, "at 200 K": {"pure": 28.0, "with_defects": 19.0}, "at 400 K": {"pure": 11.6, "with_defects": 9.67}, "at 600 K": {"pure": 7.45, "with_defects": 6.68}, "with boundaries that limit free paths to 20 nm, at 300 K": {"pure": 5.98, "with_defects": 5.06}, "with boundaries that limit free paths to 100 nm, at 300 K": {"pure": 9.24, "with_defects": 7.23}, "with boundaries that limit free paths to 1000 nm, at 300 K": {"pure": 13.1, "with_defects": 9.92}}, "below_which_half_of_the_heat_is_carried_by_relaxation_times_at_300_K": {"frequency_THz": {"pure": 2.6}, "free_path_nm": {"pure": 65}}, "mean_scattering_rates_of_phonons_at_300_K_per_ns": {"1.5 THz": {"by_the_defects": 6.1, "by_their_mass_alone": 0.01, "by_their_bonds_alone": 6.1, "in_the_pure_crystal": 40}, "2 THz": {"by_the_defects": 31, "by_their_mass_alone": 0.032, "by_their_bonds_alone": 30, "in_the_pure_crystal": 70}, "3 THz": {"by_the_defects": 200, "by_their_mass_alone": 0.16, "by_their_bonds_alone": 200, "in_the_pure_crystal": 180}, "4 THz": {"by_the_defects": 130, "by_their_mass_alone": 0.41, "by_their_bonds_alone": 130, "in_the_pure_crystal": 370}, "6 THz": {"by_the_defects": 120, "by_their_mass_alone": 0.46, "by_their_bonds_alone": 120, "in_the_pure_crystal": 420}, "8 THz": {"by_the_defects": 160, "by_their_mass_alone": 12, "by_their_bonds_alone": 160, "in_the_pure_crystal": 850}}}, "lowest_resonance": {"frequency_THz": 2.4}, "the_guest's_neighbours": [{"to": "2 Ga", "distance_Å": 2.15, "stretching_constant_eV_per_Å2": 15.7}, {"to": "2 Ga", "distance_Å": 2.21, "stretching_constant_eV_per_Å2": 12.4}], "O's_neighbours_in_the_pure_crystal": [{"to": "2 Ga", "distance_Å": 1.93, "stretching_constant_eV_per_Å2": 6.8}, {"to": "2 Ga", "distance_Å": 2.07, "stretching_constant_eV_per_Å2": 1.5}], "principal_stiffnesses_against_moving_that_atom_alone_eV_per_Å2": {"P": [13.9, 26.7, 34.0], "O in the pure crystal": [9.3, 15.6, 21.4]}}, "HSE06": {"mean_conductivity_at_300_K_without_free_carriers_W_per_m_K": {"pure": 14.6, "1e17 per cm³": 14.6, "1e18 per cm³": 14.5, "1e19 per cm³": 14.1, "1e20 per cm³": 11.4, "1e21 per cm³": 6.26}, "defects_per_cm3_that_lower_it_by": {"a tenth": 3.4e+19, "half": 6.2e+20}, "with_1e20_defects_per_cm3": {"fall_at_300_K_percent": 22, "added_thermal_resistivity_at_300_K_m_K_per_kW": 19, "conductivity_at_300_K_with_part_of_the_scattering_W_per_m_K": {"the change of mass alone": 14.5, "the change of the bonds alone": 11.4}, "other_conductivities_W_per_m_K": {"across c, at 300 K": {"pure": 14.7, "with_defects": 11.6}, "along c, at 300 K": {"pure": 14.4, "with_defects": 11.1}, "at 200 K": {"pure": 24.8, "with_defects": 16.9}, "at 400 K": {"pure": 10.4, "with_defects": 8.77}, "at 600 K": {"pure": 6.83, "with_defects": 6.13}, "with boundaries that limit free paths to 20 nm, at 300 K": {"pure": 5.68, "with_defects": 4.84}, "with boundaries that limit free paths to 100 nm, at 300 K": {"pure": 8.57, "with_defects": 6.76}, "with boundaries that limit free paths to 1000 nm, at 300 K": {"pure": 11.9, "with_defects": 9.07}}, "below_which_half_of_the_heat_is_carried_by_relaxation_times_at_300_K": {"frequency_THz": {"pure": 2.6}, "free_path_nm": {"pure": 58}}, "mean_scattering_rates_of_phonons_at_300_K_per_ns": {"1.5 THz": {"by_the_defects": 8.4, "by_their_mass_alone": 0.01, "by_their_bonds_alone": 8.4, "in_the_pure_crystal": 47}, "2 THz": {"by_the_defects": 56, "by_their_mass_alone": 0.032, "by_their_bonds_alone": 53, "in_the_pure_crystal": 82}, "3 THz": {"by_the_defects": 190, "by_their_mass_alone": 0.16, "by_their_bonds_alone": 190, "in_the_pure_crystal": 220}, "4 THz": {"by_the_defects": 130, "by_their_mass_alone": 0.34, "by_their_bonds_alone": 130, "in_the_pure_crystal": 420}, "6 THz": {"by_the_defects": 130, "by_their_mass_alone": 0.4, "by_their_bonds_alone": 130, "in_the_pure_crystal": 470}, "8 THz": {"by_the_defects": 170, "by_their_mass_alone": 13, "by_their_bonds_alone": 170, "in_the_pure_crystal": 980}}}, "lowest_resonance": {"frequency_THz": 2.3}, "the_guest's_neighbours": [{"to": "2 Ga", "distance_Å": 2.15, "stretching_constant_eV_per_Å2": 16.1}, {"to": "2 Ga", "distance_Å": 2.21, "stretching_constant_eV_per_Å2": 12.7}], "O's_neighbours_in_the_pure_crystal": [{"to": "2 Ga", "distance_Å": 1.92, "stretching_constant_eV_per_Å2": 6.3}, {"to": "2 Ga", "distance_Å": 2.08, "stretching_constant_eV_per_Å2": 1.1}], "principal_stiffnesses_against_moving_that_atom_alone_eV_per_Å2": {"P": [14.2, 26.7, 33.9], "O in the pure crystal": [9.4, 15.5, 21.3]}}, "PBEsol": {"mean_conductivity_at_300_K_without_free_carriers_W_per_m_K": {"pure": 15.1, "1e17 per cm³": 15.1, "1e18 per cm³": 15.0, "1e19 per cm³": 14.6, "1e20 per cm³": 12.0, "1e21 per cm³": 6.66}, "defects_per_cm3_that_lower_it_by": {"a tenth": 3.8e+19, "half": 6.8e+20}, "with_1e20_defects_per_cm3": {"fall_at_300_K_percent": 20, "added_thermal_resistivity_at_300_K_m_K_per_kW": 17, "conductivity_at_300_K_with_part_of_the_scattering_W_per_m_K": {"the change of mass alone": 15.0, "the change of the bonds alone": 12.0}, "other_conductivities_W_per_m_K": {"across c, at 300 K": {"pure": 15.4, "with_defects": 12.4}, "along c, at 300 K": {"pure": 14.4, "with_defects": 11.4}, "at 200 K": {"pure": 26.0, "with_defects": 18.2}, "at 400 K": {"pure": 10.8, "with_defects": 9.14}, "at 600 K": {"pure": 6.99, "with_defects": 6.32}, "with boundaries that limit free paths to 20 nm, at 300 K": {"pure": 5.72, "with_defects": 4.88}, "with boundaries that limit free paths to 100 nm, at 300 K": {"pure": 8.75, "with_defects": 6.96}, "with boundaries that limit free paths to 1000 nm, at 300 K": {"pure": 12.3, "with_defects": 9.52}}, "below_which_half_of_the_heat_is_carried_by_relaxation_times_at_300_K": {"frequency_THz": {"pure": 2.5}, "free_path_nm": {"pure": 62}}, "mean_scattering_rates_of_phonons_at_300_K_per_ns": {"1.5 THz": {"by_the_defects": 6.2, "by_their_mass_alone": 0.012, "by_their_bonds_alone": 6.1, "in_the_pure_crystal": 43}, "2 THz": {"by_the_defects": 30, "by_their_mass_alone": 0.036, "by_their_bonds_alone": 29, "in_the_pure_crystal": 75}, "3 THz": {"by_the_defects": 170, "by_their_mass_alone": 0.18, "by_their_bonds_alone": 170, "in_the_pure_crystal": 200}, "4 THz": {"by_the_defects": 120, "by_their_mass_alone": 0.37, "by_their_bonds_alone": 110, "in_the_pure_crystal": 380}, "6 THz": {"by_the_defects": 120, "by_their_mass_alone": 0.46, "by_their_bonds_alone": 120, "in_the_pure_crystal": 420}, "8 THz": {"by_the_defects": 160, "by_their_mass_alone": 12, "by_their_bonds_alone": 160, "in_the_pure_crystal": 940}}}, "lowest_resonance": {"frequency_THz": 2.4}, "the_guest's_neighbours": [{"to": "2 Ga", "distance_Å": 2.15, "stretching_constant_eV_per_Å2": 15.4}, {"to": "2 Ga", "distance_Å": 2.22, "stretching_constant_eV_per_Å2": 11.8}], "O's_neighbours_in_the_pure_crystal": [{"to": "2 Ga", "distance_Å": 1.93, "stretching_constant_eV_per_Å2": 6.1}, {"to": "2 Ga", "distance_Å": 2.08, "stretching_constant_eV_per_Å2": 1.3}], "principal_stiffnesses_against_moving_that_atom_alone_eV_per_Å2": {"P": [12.6, 24.6, 31.5], "O in the pure crystal": [8.5, 14.4, 19.7]}}}, "agreement": "At 300 K, 1e20 of these defects per cm³ lower the mean conductivity by 22% in r²SCAN, 22% in HSE06 and 20% in PBEsol. So the methods agree closely on the added resistivity, whose largest value is 1.12 times the smallest. Beside that of the O that it replaces, the guest's mean stiffness is 61% higher in r²SCAN, 62% higher in HSE06 and 61% higher in PBEsol. In every method the change of the bonds alone scatters more than that of mass. The lowest resonance is at 2.4 THz in r²SCAN, 2.3 THz in HSE06 and 2.4 THz in PBEsol.", "structure": {"host": {"cell_in_Å": {"r²SCAN": {"a": 4.996, "c": 13.465}, "HSE06": {"a": 4.986, "c": 13.454}, "PBEsol": {"a": 5.004, "c": 13.452}}, "sites_in_r²SCAN": [["Ga", "12c", 0.0, 0.0, 0.1448], ["O", "18e", 0.3033, 0.0, 0.25]], "starting_structure": "a measured one from the Crystallography Open Database"}, "the_guest's_place_in_r²SCAN_as_fractions_of_the_cell": [0.314, 0.0, 0.25], "nearby_atoms_in_r²SCAN_in_Å_from_the_guest_with_x_along_a_and_y_in_the_plane_of_a_and_b": [["P", 0.0, 0.0, 0.0], ["Ga", 1.1, 1.65, -0.83], ["Ga", 1.1, -1.66, 0.82], ["Ga", -1.59, 0.05, -1.54], ["Ga", -1.59, -0.05, 1.54], ["O", -2.42, 1.39, -0.01], ["O", -2.42, -1.39, 0.01], ["O", -0.62, 1.51, -2.4], ["O", -0.62, -1.51, 2.4], ["O", 1.76, 0.14, -2.34], ["O", 1.76, -0.14, 2.34], ["O", -0.85, -1.63, -2.34], ["O", -0.85, 1.63, 2.34], ["O", 2.81, -1.36, 0.01], ["O", 2.81, 1.36, -0.01], ["O", 0.16, 3.14, 0.0], ["O", 0.16, -3.14, 0.0]]}, "notes": {"on all the methods": ["These values are for this defect alone, spread at random, with no clusters or precipitates. The higher concentrations may be far more than the crystal can dissolve.", "A charged defect comes with free carriers or with other defects that balance its charge, and their own scattering is left out, as is any heat that carriers conduct. For a shallow dopant, the free carriers can scatter more than the dopant does.", "The charge's pull on the ions is included only within the supercell. In 16 tests in r²SCAN, carrying it on to 11 Å by Coulomb's law typically raised the added resistivity by about 10% (from −4 to +21%), so it's probably a little low here, unless other charges screen that pull. The rates at the lowest frequencies typically rose by half, and at most nearly threefold, while some others fell. In 56 more tests it moved the lowest resonance by over 10% in about a tenth, and at most by a factor of two.", "Spin–orbit coupling is left out.", "In r²SCAN, the added resistivity at 1e20 per cm³ changes by 1.4% without the finest mesh of wavevectors, by relaxation times, and by 7% if the second neighbours' own force constants come from the strain alone.", "One of the pure crystal's shear moduli can be found from its long waves in two ways, which elasticity requires to agree. As speeds of sound, they differ by 13% in r²SCAN, probably from errors in the supercell's most distant force constants. ", "The pure crystal's own force constants and scattering rates were calculated once beforehand, in 842 core-hours, which the runs below leave out.", "VASP prints its BRMIX warning once in a charged cell's first, rough run, since that starts from neutral atoms' density. That one is harmless."]}, "run_times": ["r²SCAN relaxation in VASP (80 atoms): 1,091 s on 16 vCPUs (Intel Xeon).", "r²SCAN force constants in VASP, 3 runs (80 atoms): 1,403 to 2,401 s each on 16 vCPUs (AMD EPYC, Intel Xeon).", "the change in the force constants, and the supercell's stability, 4 runs: 2 to 3 s each on 4 vCPUs (AMD EPYC, Intel Xeon).", "r²SCAN relaxation in VASP, 2 runs (160 atoms): 808 to 1,873 s each on 32 vCPUs (Intel Xeon).", "r²SCAN force constants in VASP, 3 runs (160 atoms): 1,856 to 3,502 s each on 32 vCPUs (AMD EPYC).", "the change in the force constants, matched between the supercells, 3 runs: 1 to 2 s each on 4 vCPUs (Intel Xeon).", "the T-matrix, and the Boltzmann equation in phono3py, 3 runs: 187 to 246 s each on 16 vCPUs (AMD EPYC, Intel Xeon).", "the scattering's phase shifts, for any resonances, 3 runs: 68 to 73 s each on 16 vCPUs (AMD EPYC).", "HSE06 relaxation in VASP (80 atoms): 1,238 s on 32 vCPUs (AMD EPYC).", "HSE06 force constants in VASP, 3 runs (80 atoms): 1,949 to 2,739 s each on 32 vCPUs (AMD EPYC, Intel Xeon).", "PBEsol relaxation in VASP (80 atoms): 252 s on 16 vCPUs (Intel Xeon).", "PBEsol force constants in VASP (80 atoms): 1,147 s on 16 vCPUs (Intel Xeon)."]}